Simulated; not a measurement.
{"formula": "Fr2LiCr3F12", "space_group": "R-3m", "property": "electric field gradients and quadrupole couplings", "method": {"name": "r²SCAN+U (U = 1 eV on Cr)", "program": "dft", "known_error": "In our tests on 74 crystals, none a known magnet or with a U, 83 quadrupole couplings lay typically 10% from the measured ones, but small ones can be far off, and in four salts with nearly degenerate d orbitals Fe's Mössbauer splittings were mostly 1.6 to 3 times too large."}, "notes": ["The gradients are for atoms at rest. Vzz is the tensor's principal value of largest size. A coupling is the size of eQVzz/h, for the isotope's tabulated quadrupole moment Q (Stone, IAEA, INDC(NDS)-0833, 2021). A site's number counts its element's sites in the structure's order.", "We haven't compared a gradient at Fr with measurement, so the known error doesn't cover it.", "The gradients are those of the magnetic state, whose order, uneven filling of the orbitals or slight distortion can give a site a gradient or an asymmetry that the structure's symmetry forbids. Where it makes a site's atoms differ, the largest is given. An NQR line leaves out the hyperfine field of that order, which would split it.", "The values leave out spin–orbit coupling.", "The remaining notes are on the crystal's structure and ground state.", "Nearly all the compounds of Fr from which the hull is built are copies of like elements' compounds, so a missing competing phase is likelier than usual.", "In our tests on five chlorides and bromides, the gap in r²SCAN with a U was up to 1.5 eV too narrow. We have tested no fluoride, whose gap may be several eV too narrow.", "r²SCAN+U can choose the wrong magnetic order, or give one to a crystal that really has none."], "caution": "The crystal's structure or ground state is in some doubt; see the notes after the results.", "values": {"sites": {"Fr": {"Vzz_1e21_V_per_m2": 3.85, "asymmetry": 0.0}, "Li": {"Vzz_1e21_V_per_m2": -0.013, "asymmetry": 0.0, "Vzz_axis": "along c", "isotope": "7Li", "quadrupole_coupling_size_MHz": 0.012, "highest_NQR_line_MHz": 0.006}, "Cr": {"Vzz_1e21_V_per_m2": -6.92, "asymmetry": 0.09, "isotope": "53Cr", "quadrupole_coupling_size_MHz": 25.1, "highest_NQR_line_MHz": 12.6}, "F1": {"Vzz_1e21_V_per_m2": 10.8, "asymmetry": 0.4}, "F2": {"Vzz_1e21_V_per_m2": 8.58, "asymmetry": 0.07}}}, "structure": {"cell": {"a": 7.258, "c": 17.973}, "sites": [["Fr", "6c", 0, 0, 0.37], ["Li", "3a", 0, 0, 0], ["Cr", "9d", 0.5, 0, 0.5], ["F", "18h", 0.1282, 0.8718, 0.1866], ["F", "18h", 0.1333, 0.8667, 0.9347]], "relaxed_in": "r²SCAN+U (U = 1 eV on Cr)", "starting_structure": "a guess, made by putting other elements into another crystal's structure, with its cell estimated from like compounds, by learned potentials and a fit to DFT's volumes"}, "ground_state": {"method": "r²SCAN+U", "program": "dft", "energy_above_hull_meV_per_atom": 0, "magnetic_order": "ferromagnetic", "kind_of_order_is_decided_in_this_method": false}, "notes_on_the_results": {"notes": ["The remaining notes are on the crystal's structure and ground state.", "The magnetic order is undecided, since the lowest states are too close to rank with confidence."]}, "run_times": {"this_property": ["r²SCAN+U single point with electric field gradients (18 atoms, 6×6×6 k-mesh, spin-polarised): 31 s on 16 vCPUs (Intel Xeon)."]}}